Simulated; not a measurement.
{"formula": "Ca3Cu3(AsO4)4", "space_group": "C2", "property": "electric field gradients and quadrupole couplings", "method": {"name": "r²SCAN+U (U = 3 eV on Cu)", "program": "dft", "known_error": "In our tests on 74 crystals, none a known magnet or with a U, 83 quadrupole couplings lay typically 10% from the measured ones, but small ones can be far off, and in four salts with nearly degenerate d orbitals Fe's Mössbauer splittings were mostly 1.6 to 3 times too large."}, "notes": ["The gradients are for atoms at rest. Vzz is the tensor's principal value of largest size. A coupling is the size of eQVzz/h, for the isotope's tabulated quadrupole moment Q (Stone, IAEA, INDC(NDS)-0833, 2021). A site's number counts its element's sites in the structure's order.", "The gradients are those of the magnetic state, whose order, uneven filling of the orbitals or slight distortion can give a site a gradient or an asymmetry that the structure's symmetry forbids. Where it makes a site's atoms differ, the largest is given. An NQR line leaves out the hyperfine field of that order, which would split it.", "The remaining notes are on the crystal's structure and ground state.", "In our tests on ten oxides and oxychlorides of divalent Cu, the gap in r²SCAN with a U missed measured ones by 0.4 eV on average, and was from 1.0 too narrow to 0.4 too wide.", "r²SCAN+U can choose the wrong magnetic order, or give one to a crystal that really has none."], "caution": "Some of these results are doubtful; see the notes after them.", "structure": {"cell": {"a": 16.915, "b": 5.089, "c": 9.187, "beta": 117.06}, "sites": [["Ca", "2a", 0, 0, 0], ["Ca", "4c", 0.2298, 0.4942, 0.7057], ["Cu", "2b", 0, 0.5003, 0.5], ["Cu", "4c", 0.1196, 0.018, 0.7948], ["As", "4c", 0.0957, 0.0177, 0.4334], ["As", "4c", 0.158, 0.5068, 0.0359], ["O", "4c", 0.0035, 0.0469, 0.2526], ["O", "4c", 0.0897, 0.228, 0.5756], ["O", "4c", 0.0966, 0.6616, 0.1067], ["O", "4c", 0.0982, 0.7184, 0.5157], ["O", "4c", 0.1433, 0.6146, 0.8505], ["O", "4c", 0.1453, 0.1739, 0.0318], ["O", "4c", 0.1865, 0.0983, 0.4202], ["O", "4c", 0.2358, 0.069, 0.8171]], "relaxed_in": "r²SCAN+U (U = 3 eV on Cu)", "starting_structure": "a calculated one from the Open Quantum Materials Database"}, "values": {"sites": {"Ca1": {"Vzz_1e21_V_per_m2": 1.92, "asymmetry": 0.85, "isotope": "43Ca", "quadrupole_coupling_size_MHz": 1.9, "highest_NQR_line_MHz": 0.375}, "Ca2": {"Vzz_1e21_V_per_m2": -3.24, "asymmetry": 0.7, "isotope": "43Ca", "quadrupole_coupling_size_MHz": 3.2, "highest_NQR_line_MHz": 0.649}, "Cu1": {"Vzz_1e21_V_per_m2": -12.1, "asymmetry": 0.16, "Vzz_axis": "at 84° to its shortest bond (to O)", "isotope": "63Cu", "quadrupole_coupling_size_MHz": 64.2, "highest_NQR_line_MHz": 32.2}, "Cu2": {"Vzz_1e21_V_per_m2": 20.2, "asymmetry": 0.42, "Vzz_axis": "towards a neighbouring O", "isotope": "63Cu", "quadrupole_coupling_size_MHz": 107, "highest_NQR_line_MHz": 55.2}, "As1": {"Vzz_1e21_V_per_m2": -7.84, "asymmetry": 0.5, "isotope": "75As", "quadrupole_coupling_size_MHz": 59.0, "highest_NQR_line_MHz": 30.7}, "As2": {"Vzz_1e21_V_per_m2": -6.13, "asymmetry": 0.76, "isotope": "75As", "quadrupole_coupling_size_MHz": 46.1, "highest_NQR_line_MHz": 25.1}, "O1": {"Vzz_1e21_V_per_m2": 12.9, "asymmetry": 0.38, "isotope": "17O", "quadrupole_coupling_size_MHz": 7.99, "highest_NQR_line_MHz": 2.33}, "O2": {"Vzz_1e21_V_per_m2": 10.5, "asymmetry": 0.87, "isotope": "17O", "quadrupole_coupling_size_MHz": 6.5, "highest_NQR_line_MHz": 1.76}, "O3": {"Vzz_1e21_V_per_m2": 13.2, "asymmetry": 0.06, "isotope": "17O", "quadrupole_coupling_size_MHz": 8.17, "highest_NQR_line_MHz": 2.45}, "O4": {"Vzz_1e21_V_per_m2": 12.2, "asymmetry": 0.5, "isotope": "17O", "quadrupole_coupling_size_MHz": 7.53, "highest_NQR_line_MHz": 2.16}, "O5": {"Vzz_1e21_V_per_m2": 12.3, "asymmetry": 0.38, "isotope": "17O", "quadrupole_coupling_size_MHz": 7.6, "highest_NQR_line_MHz": 2.22}, "O6": {"Vzz_1e21_V_per_m2": 11.7, "asymmetry": 0.29, "isotope": "17O", "quadrupole_coupling_size_MHz": 7.22, "highest_NQR_line_MHz": 2.13}, "O7": {"Vzz_1e21_V_per_m2": 13.7, "asymmetry": 0.05, "isotope": "17O", "quadrupole_coupling_size_MHz": 8.48, "highest_NQR_line_MHz": 2.54}, "O8": {"Vzz_1e21_V_per_m2": 11.5, "asymmetry": 0.26, "isotope": "17O", "quadrupole_coupling_size_MHz": 7.15, "highest_NQR_line_MHz": 2.12}}}, "ground_state": {"method": "r²SCAN+U", "program": "dft", "energy_above_hull_meV_per_atom": 21, "magnetic_order": "ferrimagnetic", "kind_of_order_is_decided_in_this_method": false}, "notes_on_the_results": {"notes": ["By Löwdin's projections, Cu1's d orbitals hold 9.25 electrons, and dxy + dx²−y² − (dxz + dyz)/2 − dz² is −0.66, with z along the axis of Vzz; Cu2's d orbitals hold 9.24 electrons, and dxy + dx²−y² − (dxz + dyz)/2 − dz² is +0.69, with z along the axis of Vzz. These counts move charge from anions to cations, so they compare only between sites with like neighbours, and to about 0.03 electron. A positive imbalance makes Vzz more positive, but uneven p orbitals, which aren't counted, often outweigh it.", "Where the asymmetry is near 1, Vzz's sign and axis say little.", "The remaining notes are on the crystal's structure and ground state.", "The crystal lies 21 meV per atom above another structure of this formula, a measured one (COD 2002708) in space group P2_1/c.", "The magnetic order is undecided, since the lowest states are too close to rank with confidence.", "The gap depends on the order: in r²SCAN+U and on the same k-points, another state, with opposed spins and no net moment, has a gap that is 0.06 eV wider.", "The electrons with a U may settle in several states, and this is the lowest that a search found in this cell."]}, "run_times": {"this_property": ["r²SCAN+U single point with electric field gradients (26 atoms, 120 k-points, spin-polarised): 1.9 min on 16 vCPUs (Intel Xeon).", "r²SCAN+U single point (26 atoms, 120 k-points, spin-polarised): 73 s on 16 vCPUs (AMD EPYC).", "Together these used 49 vCPU-minutes."]}}